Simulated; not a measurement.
{"formula": "Na5PS4F2", "space_group": "Amm2", "property": "band gap", "method": {"name": "HSE06, without phonons or spin–orbit coupling, but for the values that name the coupling", "program": "dft", "known_error": "In our tests on 150 semiconductors to which it gave 1 to 4 eV, HSE06 missed the measured gap by 0.3 eV on average, and was up to about 1 eV too narrow in ionic ones."}, "notes": ["HSE06's band edges were sought on its k-mesh, at points where the ground state's bands lie at or near their edges, and where its own levels pointed to a narrower gap. So a place that symmetry doesn't fix is usually taken from those bands, and is only rough.", "Coordinates of k are in the reciprocal axes of the conventional cell."], "values": {"band_gap_eV": 3.68, "gap_type": "indirect", "valence_top_at": "zone-boundary point k = (0.5, 1, 0)", "conduction_bottom_at": "near k = (0, 1, 0.2)", "least_direct_gap_eV": 3.77, "least_direct_gap_at": "near k = (0, 1, 0.17)", "band_gap_with_spin_orbit_eV": 3.68}, "structure": {"cell": {"a": 7.273, "b": 10.63, "c": 6.154}, "sites": [["Na", "2a", 0, 0, 0], ["Na", "8f", 0.2162, 0.2144, 0.3815], ["P", "2b", 0.5, 0, 0.8698], ["S", "4c", 0.266, 0, 0.6815], ["S", "4e", 0.5, 0.1542, 0.0686], ["F", "4d", 0, 0.1957, 0.1212]], "relaxed_in": "r²SCAN", "starting_structure": "a calculated one, made by putting other elements into a structure from the Materials Project or the Crystallography Open Database and relaxing it with the learned potential PET-OMat"}, "ground_state": {"method": "r²SCAN", "program": "dft", "energy_above_hull_meV_per_atom": 38, "band_gap_eV": 2.92, "magnetic_order": "none"}, "notes_on_the_results": {"notes": ["Spin–orbit coupling doesn't change the gap in r²SCAN on this structure, and so is taken not to change HSE06's."]}, "run_times": {"this_property": ["HSE06 single point with band energies (12 atoms, 48 k-points, bands at 4 k-points): 24 s on 16 vCPUs (Intel Xeon).", "r²SCAN+SOC single point with band energies (12 atoms, 48 k-points, with a search for the band edges over many further k-points): 43 s on 16 vCPUs (Intel Xeon).", "Together these used 18 vCPU-minutes.", "Of these, the runs added for a study of the band edges with spin–orbit coupling (methods run: r²SCAN+SOC) used 11 vCPU-minutes.", "A calculation may also rest on runs that weren't added for it."]}}